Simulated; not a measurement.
{"formula": "K11Cd2Sb5", "space_group": "P-1", "property": "refractive index and optical absorption", "method": {"name": "r²SCAN+rVV10 by independent particles, moved to HSE06's gap, without excitons, local fields, phonons or spin–orbit coupling", "program": "dft", "known_error": "In our tests on 54 crystals with direct gaps over 1.2 eV, it missed the refractive index measured below the gap by 3% on average, while Abbe numbers were about a quarter too high, and absorption near the edge was often only half the measured."}, "notes": ["If p, d or f levels of Sb form a band edge, spin–orbit coupling mixes them, which can shrink the spread between polarisations.", "The onsets share the error of HSE06's gap. In our tests on 150 semiconductors to which it gave 1 to 4 eV, HSE06 missed the measured gap by 0.3 eV on average, and was up to about 1 eV too narrow in ionic ones.", "The remaining notes are on the crystal's structure and ground state.", "Without spin–orbit coupling, a narrow gap in r²SCAN+rVV10 of a compound of Sb, Te, Hg or Tl can be too wide as well as too narrow."], "caution": "Some of these results are doubtful; see the notes after them.", "structure": {"cell": {"a": 9.869, "b": 11.942, "c": 12.773, "alpha": 103.54, "beta": 97.24, "gamma": 107.61}, "sites": [["K", "2i", 0.054, 0.2069, 0.2668], ["K", "2i", 0.126, 0.4067, 0.0169], ["K", "2i", 0.1428, 0.9245, 0.0362], ["K", "2i", 0.2058, 0.0594, 0.5711], ["K", "2i", 0.2057, 0.5785, 0.5703], ["K", "2i", 0.3056, 0.3945, 0.776], ["K", "2i", 0.3428, 0.9082, 0.7839], ["K", "2i", 0.3663, 0.8262, 0.4404], ["K", "2i", 0.365, 0.334, 0.469], ["K", "2i", 0.3958, 0.7508, 0.1415], ["K", "2i", 0.4157, 0.2712, 0.1351], ["Cd", "2i", 0.0543, 0.5429, 0.2824], ["Cd", "2i", 0.0539, 0.8752, 0.2859], ["Sb", "2i", 0.0004, 0.2641, 0.5518], ["Sb", "2i", 0.1899, 0.1318, 0.8655], ["Sb", "2i", 0.1915, 0.6472, 0.8661], ["Sb", "2i", 0.3389, 0.5275, 0.2997], ["Sb", "2i", 0.3403, 0.0442, 0.308]], "relaxed_in": "r²SCAN+rVV10", "starting_structure": "a calculated one from the Materials Project"}, "values": {"refractive_index_at_long_wavelengths": 2.63, "electronic_permittivity": 6.92, "refractive_index_at_589_nm": 3.26, "refractive_index_at_589_nm_by_polarisation": {"at 14° from c": 3.07, "at 27° from b": 3.21, "nearly perpendicular to the bc plane": 3.48}, "birefringence_at_long_wavelengths": 0.262, "birefringence_at_589_nm": 0.402, "abbe_number": null, "onset_of_direct_absorption_at_1_per_μm_eV": 1.34, "onset_above_band_gap_eV": 0.12, "onset_of_direct_absorption_at_10_per_μm_eV": 1.84, "direct_absorption_at_589_nm_per_μm": 15, "efficiency_of_an_ideal_solar_cell_0.5_μm_thick_by_direct_absorption_percent": 29.3}, "ground_state": {"method": "r²SCAN+rVV10", "program": "dft", "energy_above_hull_meV_per_atom": 0, "magnetic_order": "none"}, "notes_on_the_results": {"notes": ["Every transition is moved up by 0.23 eV, which makes the least direct gap 1.23 eV, as in HSE06. That is also its band gap, to within 0.02 eV.", "The transition across r²SCAN+rVV10's least direct gap, at Γ, is allowed: its Kane energy 2|p|²/m is 1.32 eV, as a mean over polarisations. That is summed over the 3 transitions within about 0.03 eV of the lowest. Another strong transition lies only 0.08 eV higher, and isn't counted.", "Some polarisation reaches 1 per μm at 1.28 eV, and at 1.42 eV all of them do, a spread of 0.14 eV. The first polarisation lies at 42° from a and the last at 48° from b, 82° apart.", "Up to 8 eV, the mean ε₂, smoothed by 0.1 eV, has a peak of 8.8 at 3.1 eV.", "Light of 589 nm lies above the direct gap, so the index there is the real part of a complex one, which we haven't tested and which can change fast with the wavelength. The mean index doesn't rise from 656 nm to 486, where it is 3.21 and 3.14, so it has no Abbe number.", "Sunlight (AM1.5G) offers 39.3 mA/cm² above the band gap of 1.21 eV, of which a film 500 nm thick on a mirror, with no reflection at its front, absorbs 34.7. With only the radiative loss of a perfect absorber with that gap, a film's efficiency would be 29.3%.", "Spin–orbit coupling, which is left out, narrows the least direct gap by 0.12 eV, and may move the onsets by as much."]}, "run_times": {"this_property": ["HSE06 single point with band energies (36 atoms, 8 k-points, bands at 5 k-points): 76 s on 32 vCPUs (AMD EPYC).", "r²SCAN+rVV10 single point with independent-particle optics (36 atoms, 36 k-points, 442 bands, k·p interpolation between the k-points): 2.7 min on 16 vCPUs (AMD EPYC).", "r²SCAN+rVV10 single point with independent-particle optics (36 atoms, 36 k-points, 1 k-point for the optics, 61 empty bands): 2.1 min on 16 vCPUs (AMD EPYC).", "Together these used 2.0 vCPU-hours."]}}